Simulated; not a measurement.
{"material": "amorphous Si₀.₇Zr₀.₃O₁.₄₅N₀.₃₆ on monolayer WSe₂", "family": "amorphous insulators on monolayer channels", "design": {"channel": "WSe2", "host": "Si", "guest": "Zr", "share": 0.3, "nitrogen": 0.2}, "what": "one cell of amorphous Si₀.₇Zr₀.₃O₁.₄₅N₀.₃₆", "formula": "Zr12N14O59Si28", "method": "Quenched from the melt with the learned potential PET-MAD, which also gave the vibrations, and relaxed with its cell in r²SCAN (our DFT code). The gap with vibrations is from one snapshot, so its difference from the gap at rest is noisy. A gap is at Γ. It passes over one filled level for every 20 anions, and up to as many empty ones that are spread over fewer than ten atoms. The optical permittivity is from r²SCAN in VASP.", "check_against_measurements": {"summary": "This method failed its check, against 20 barriers for holes by photoemission on MoS₂ and WS₂ of one or more layers. A change of insulator was 1.31 eV off (root mean square), where 0.5 was allowed and predicting no change gives 1.28. The values were 1.0 eV off, and the worst, one each of TiO₂ and ZnO, 2.5 eV. Three changes of channel on silica were 0.95 eV off, against 0.57. Six conduction edges by internal photoemission were from 0.4 eV too low to 1.4 eV too high. These figures are from before hydrogen was tethered to the anions in the melt. The channel's gap, which the barrier for electrons subtracts, is unchecked, as are the density, the permittivity and the bonds.", "properties": {}}, "caveats": ["By our own rule, a cell is partly crystallised if its cations' strongest Bragg peak is over half a perfect crystal's. Glassy ones have 0.15 to 0.4 of it, and some lie between.", "The hybrid's gaps of these glasses can miss those of real films by about 2 eV either way. Silica's is 9.9 eV against a measured 8.9 (Afanas'ev and Stesmans, 2000)."], "quench_ps": 13.8, "partly_crystallised": false, "density_g_cm3": 3.167, "optical_permittivity_zz": 2.986, "gap_ev": {"r2scan": 3.722, "hse06": 4.639, "dielectric_dependent_pbe0": 6.146, "dielectric_dependent_pbe0_with_vibrations": 6.39}, "cations": {"Si": {"anions_around": 4.036, "median_bond_angstrom": 1.633}, "Zr": {"anions_around": 5.75, "median_bond_angstrom": 2.122}}, "largest_force_left_ev_angstrom": 0.048, "structure_from_learned_potential": {"lattice_angstrom": [[11.679, 0.0, 0.0], [0.0, 11.679, 0.0], [0.0, 0.0, 11.679]], "sites_fractional": [["Zr", 0.9095, 0.3545, 0.6467], ["Si", 0.881, 0.8852, 0.0027], ["Si", 0.3748, 0.1063, 0.779], ["Si", 0.3648, 0.4206, 0.0811], ["Si", 0.2744, 0.9535, 0.2221], ["O", 0.6197, 0.2239, 0.9136], ["O", 0.9567, 0.9995, 0.0117], ["N", 0.9544, 0.4539, 0.4875], ["Si", 0.519, 0.5621, 0.9026], ["O", 0.7424, 0.8797, 0.4692], ["O", 0.4611, 0.7252, 0.3687], ["O", 0.4991, 0.1401, 0.0838], ["Si", 0.7007, 0.435, 0.7686], ["O", 0.0763, 0.8324, 0.708], ["O", 0.906, 0.9759, 0.644], ["O", 0.5021, 0.0537, 0.7447], ["O", 0.625, 0.5988, 0.4752], ["O", 0.2181, 0.4806, 0.5625], ["O", 0.4658, 0.5049, 0.354], ["Si", 0.4939, 0.6096, 0.4366], ["O", 0.1482, 0.9011, 0.1972], ["Zr", 0.1713, 0.3714, 0.4389], ["Si", 0.3296, 0.3559, 0.886], ["Si", 0.7543, 0.796, 0.7945], ["O", 0.0784, 0.6162, 0.8582], ["O", 0.4123, 0.6159, 0.5501], ["Zr", 0.2385, 0.0709, 0.5153], ["N", 0.8021, 0.3296, 0.7957], ["O", 0.3391, 0.0615, 0.9042], ["Si", 0.6917, 0.2337, 0.7942], ["O", 0.2253, 0.7373, 0.0158], ["Zr", 0.0909, 0.7499, 0.1329], ["Si", 0.8314, 0.9606, 0.2247], ["O", 0.908, 0.1898, 0.6291], ["O", 0.5024, 0.6264, 0.7798], ["N", 0.7849, 0.5101, 0.6683], ["N", 0.9145, 0.8728, 0.3044], ["Zr", 0.0266, 0.6148, 0.4599], ["O", 0.2798, 0.5101, 0.1488], ["Zr", 0.1827, 0.7749, 0.83], ["O", 0.9637, 0.776, 0.0264], ["Si", 0.8794, 0.0879, 0.719], ["O", 0.3175, 0.3427, 0.3631], ["Si", 0.1012, 0.477, 0.8566], ["Si", 0.4648, 0.3214, 0.69], ["N", 0.9757, 0.8144, 0.4976], ["O", 0.1246, 0.9714, 0.427], ["O", 0.8206, 0.8869, 0.8785], ["N", 0.5372, 0.279, 0.3687], ["Si", 0.6139, 0.1248, 0.0097], ["Si", 0.8227, 0.1897, 0.171], ["O", 0.7926, 0.896, 0.1079], ["O", 0.0608, 0.4177, 0.9735], ["O", 0.1245, 0.1403, 0.9915], ["O", 0.6419, 0.4973, 0.8797], ["O", 0.8522, 0.7739, 0.6867], ["Si", 0.0491, 0.8682, 0.3759], ["O", 0.4038, 0.4448, 0.6788], ["O", 0.7599, 0.2477, 0.2803], ["O", 0.3238, 0.8976, 0.3389], ["O", 0.0159, 0.6338, 0.6244], ["O", 0.8464, 0.664, 0.412], ["O", 0.1215, 0.3634, 0.2253], ["N", 0.2867, 0.3062, 0.0224], ["O", 0.7816, 0.6729, 0.8503], ["O", 0.1579, 0.5322, 0.3535], ["O", 0.2787, 0.6532, 0.7107], ["O", 0.5367, 0.927, 0.4025], ["Si", 0.962, 0.8516, 0.6365], ["Si", 0.85, 0.806, 0.4208], ["Si", 0.4959, 0.1755, 0.4655], ["N", 0.7337, 0.0949, 0.7587], ["O", 0.6093, 0.0037, 0.938], ["N", 0.3842, 0.2552, 0.7948], ["O", 0.9806, 0.0948, 0.8168], ["O", 0.7106, 0.9905, 0.284], ["O", 0.4501, 0.2412, 0.5791], ["Si", 0.6796, 0.249, 0.3925], ["Zr", 0.9159, 0.6104, 0.7559], ["Si", 0.6215, 0.9973, 0.7961], ["Zr", 0.4504, 0.7688, 0.7053], ["O", 0.0106, 0.4429, 0.7558], ["N", 0.6273, 0.8551, 0.7542], ["O", 0.3615, 0.9232, 0.1144], ["O", 0.7271, 0.1385, 0.0863], ["N", 0.6056, 0.3322, 0.7171], ["N", 0.3568, 0.8245, 0.8397], ["O", 0.7342, 0.3462, 0.4763], ["O", 0.5045, 0.6636, 0.9998], ["O", 0.898, 0.0815, 0.2163], ["O", 0.3936, 0.8497, 0.5548], ["Si", 0.4443, 0.3748, 0.3154], ["Si", 0.4259, 0.8497, 0.4201], ["Si", 0.66, 0.982, 0.4118], ["Zr", 0.0768, 0.2873, 0.0729], ["N", 0.6383, 0.1193, 0.4619], ["O", 0.4542, 0.3756, 0.1764], ["O", 0.0946, 0.7427, 0.3296], ["O", 0.9135, 0.2717, 0.109], ["N", 0.4187, 0.46, 0.948], ["O", 0.387, 0.096, 0.4386], ["Si", 0.0548, 0.0392, 0.9224], ["Si", 0.1583, 0.4993, 0.2178], ["O", 0.1572, 0.2163, 0.5059], ["O", 0.2662, 0.0915, 0.2116], ["Si", 0.3201, 0.5459, 0.6315], ["Zr", 0.3898, 0.7923, 0.0027], ["Zr", 0.3343, 0.1305, 0.0568], ["Zr", 0.7731, 0.5132, 0.4905], ["O", 0.285, 0.0686, 0.6791], ["O", 0.1328, 0.9286, 0.8978], ["O", 0.0696, 0.5836, 0.1568], ["O", 0.2246, 0.4266, 0.8238]]}, "structure_after_r2scan": {"lattice_angstrom": [[11.223, 0.211, 0.14], [0.211, 11.937, -0.136], [0.14, -0.136, 11.831]], "sites_fractional": [["Zr", 0.9219, 0.3413, 0.639], ["Si", 0.882, 0.8894, 0.0004], ["Si", 0.3681, 0.1126, 0.7776], ["Si", 0.3685, 0.4174, 0.0821], ["Si", 0.2785, 0.9573, 0.2312], ["O", 0.6278, 0.2252, 0.9158], ["O", 0.9429, 0.0092, 0.0054], ["N", 0.9764, 0.4526, 0.4821], ["Si", 0.5239, 0.5561, 0.9028], ["O", 0.7555, 0.8862, 0.4752], ["O", 0.468, 0.7259, 0.3782], ["O", 0.4887, 0.1449, 0.0779], ["Si", 0.7046, 0.4259, 0.7594], ["O", 0.0869, 0.8264, 0.7106], ["O", 0.9196, 0.971, 0.6472], ["O", 0.4997, 0.0595, 0.7371], ["O", 0.6346, 0.578, 0.4465], ["O", 0.2198, 0.5075, 0.5507], ["O", 0.4404, 0.5074, 0.3581], ["Si", 0.4957, 0.605, 0.4326], ["O", 0.1426, 0.9065, 0.2267], ["Zr", 0.1601, 0.3848, 0.4472], ["Si", 0.33, 0.357, 0.891], ["Si", 0.754, 0.7987, 0.7912], ["O", 0.0655, 0.6157, 0.8557], ["O", 0.4304, 0.6152, 0.5587], ["Zr", 0.223, 0.0923, 0.5226], ["N", 0.8099, 0.3197, 0.784], ["O", 0.3361, 0.0661, 0.9005], ["Si", 0.6941, 0.2298, 0.7918], ["O", 0.2277, 0.7365, 0.027], ["Zr", 0.0908, 0.753, 0.1442], ["Si", 0.829, 0.9486, 0.2276], ["O", 0.9157, 0.1794, 0.6228], ["O", 0.5055, 0.622, 0.7844], ["N", 0.7878, 0.4977, 0.6586], ["N", 0.9238, 0.8622, 0.3003], ["Zr", 0.0477, 0.6278, 0.4593], ["O", 0.2756, 0.5105, 0.1425], ["Zr", 0.1758, 0.7739, 0.8424], ["O", 0.9804, 0.7894, 0.0214], ["Si", 0.8864, 0.0852, 0.7149], ["O", 0.3043, 0.3368, 0.3516], ["Si", 0.0919, 0.4799, 0.8548], ["Si", 0.4588, 0.3204, 0.6886], ["N", 0.9931, 0.8164, 0.4944], ["O", 0.125, 0.9827, 0.4337], ["O", 0.8213, 0.8812, 0.8791], ["N", 0.5341, 0.2874, 0.3771], ["Si", 0.6104, 0.1261, 0.0051], ["Si", 0.8181, 0.1747, 0.1706], ["O", 0.7919, 0.8904, 0.1086], ["O", 0.0364, 0.4233, 0.965], ["O", 0.1215, 0.1417, 0.9929], ["O", 0.6526, 0.4902, 0.8743], ["O", 0.8562, 0.7755, 0.6838], ["Si", 0.0692, 0.8749, 0.3672], ["O", 0.3973, 0.4434, 0.6751], ["O", 0.7574, 0.2418, 0.2783], ["O", 0.3358, 0.9014, 0.3418], ["O", 0.0212, 0.6386, 0.6212], ["O", 0.8596, 0.6652, 0.4191], ["O", 0.1025, 0.3743, 0.2068], ["N", 0.2838, 0.3085, 0.0238], ["O", 0.7727, 0.6744, 0.8385], ["O", 0.1584, 0.5299, 0.3442], ["O", 0.2798, 0.6546, 0.716], ["O", 0.5361, 0.9268, 0.4407], ["Si", 0.9733, 0.8459, 0.6348], ["Si", 0.8629, 0.8048, 0.4223], ["Si", 0.4884, 0.1809, 0.463], ["N", 0.7353, 0.0921, 0.7536], ["O", 0.6051, 0.0096, 0.9299], ["N", 0.3783, 0.2577, 0.7939], ["O", 0.9859, 0.0991, 0.8141], ["O", 0.7006, 0.9717, 0.2894], ["O", 0.4391, 0.2407, 0.5802], ["Si", 0.6817, 0.2484, 0.3953], ["Zr", 0.9114, 0.6068, 0.7435], ["Si", 0.6191, 0.9996, 0.79], ["Zr", 0.449, 0.7624, 0.7097], ["O", 0.0147, 0.4427, 0.7458], ["N", 0.6234, 0.8588, 0.7521], ["O", 0.3574, 0.9188, 0.1174], ["O", 0.7196, 0.125, 0.0897], ["N", 0.6043, 0.3263, 0.7168], ["N", 0.355, 0.8185, 0.8483], ["O", 0.7514, 0.3377, 0.475], ["O", 0.5101, 0.6546, 0.0023], ["O", 0.8924, 0.0679, 0.2205], ["O", 0.379, 0.8385, 0.564], ["Si", 0.4354, 0.377, 0.3164], ["Si", 0.425, 0.8473, 0.4342], ["Si", 0.6608, 0.9813, 0.4214], ["Zr", 0.0652, 0.2971, 0.0613], ["N", 0.6366, 0.1218, 0.4577], ["O", 0.4587, 0.3779, 0.179], ["O", 0.1208, 0.7431, 0.3351], ["O", 0.9055, 0.255, 0.1049], ["N", 0.4257, 0.4536, 0.9504], ["O", 0.3748, 0.1065, 0.4357], ["Si", 0.0517, 0.0439, 0.9223], ["Si", 0.1489, 0.5016, 0.211], ["O", 0.1395, 0.2416, 0.5277], ["O", 0.2628, 0.0904, 0.2136], ["Si", 0.3243, 0.5527, 0.6311], ["Zr", 0.3959, 0.7882, 0.0067], ["Zr", 0.3191, 0.1303, 0.0548], ["Zr", 0.7905, 0.5036, 0.482], ["O", 0.2735, 0.0793, 0.6809], ["O", 0.1327, 0.9318, 0.9016], ["O", 0.0583, 0.5944, 0.1603], ["O", 0.2256, 0.4347, 0.8339]]}, "run_times": ["r²SCAN and HSE06 on the channel in our DFT code, 2 runs (3 to 12 atoms): 24 to 45 s each on 16 vCPUs (AMD EPYC, Intel Xeon).", "melt, quench and vibrations of the glass with PET-MAD, 6 runs (113 atoms): 938 to 1,040 s each on 4 vCPUs (Intel Xeon).", "r²SCAN relaxation of the glass in our DFT code, 6 runs (113 atoms): 189 to 367 s each on 16 vCPUs (AMD EPYC).", "levels of the glass in our DFT code, once with HSE06 and twice with dielectric-dependent PBE0, 6 runs (113 atoms): 261 to 456 s each on 16 vCPUs (AMD EPYC, Intel Xeon).", "melt and quench of the film with PET-MAD, 16 runs (144 atoms): 1,112 to 2,999 s each on 4 vCPUs (AMD EPYC, Intel Xeon).", "relaxation of the sheet on the film with PET-MAD and D3, 16 runs (180 atoms): 383 to 967 s each on 4 vCPUs (AMD EPYC, Intel Xeon).", "r²SCAN+rVV10 relaxation of the stack in our DFT code, 16 runs (180 atoms): 77 to 222 s each on 16 vCPUs (AMD EPYC, Intel Xeon)."]}